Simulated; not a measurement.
{"material": "amorphous Si₉₄B₆ oxide", "family": "silicate glasses and oxynitrides", "design": {"base": "Si", "second": "B", "second_percent": 6, "third": null, "third_percent": 0, "fourth": null, "fourth_percent": 0, "nitrogen": 0}, "nominal_atomic_percent": {"B": 2.02, "O": 66.33, "Si": 31.65}, "method": "One cell of this glass, which learned potentials quenched from the melt and DFT then relaxed. One cell's values scatter about the glass's. Springs kept the hot anions from pairing. So fast a quench leaves more disorder than a real glass has, and the composition may really crystallise or unmix. VASP then calculated the cells in r²SCAN+rVV10 at one k-point, without spin. A learned potential proposes how the ions follow a strain or a field, and directions in which it slides are pinned. That can leave one cell's modulus a fifth too high. The moduli are Voigt's averages, an upper bound. Neighbours are counted within 1.32 times the cation's usual distance to its three nearest anions, and their means are over the cations. The mean bond length averages each kind of bond's median. The formation energy is from the elements' crystals and molecules, with no correction. The electrons' responses are plain r²SCAN's. The spectrum is of independent electrons on a finer mesh, with the empty bands raised by HSE06's shift. Tauc's line is fitted where α is 30,000 to 200,000 per cm, and no gap is given where it ends well below the cells' lowest transitions. The index is at 633 nm, from ε∞ in a finite field, with that spectrum's dispersion.", "check_against_measurements": {"summary": "Against measurements on dense films and bulk glasses of oxides and oxynitrides, this method's mean error, and its root-mean-square error in a change, were: density 1% low and 5% (45 cases); Young's modulus 18% low and 21% (29 cases); index 1% high and 3% (34 cases); dielectric constant κ 3% low and 37% (76 cases); Tauc gap 13% low and 23% (31 cases, and 1 with no value). Over amorphous materials of all sorts, they were 1% high and 2% for 50 bond lengths, and 1% high and 13% for 53 coordination numbers. No formation energy or thermal conductivity was compared.", "properties": {"density": {"bar": "met", "least_change_taken_as_resolved": "12%"}, "Young's modulus": {"bar": "missed, with an error in a change of 21% (23% among films), against a bar of 11% and 64% for predicting no change", "least_change_taken_as_resolved": "26%"}, "refractive index": {"bar": "missed, with an error in a change of 4.1% among films, against a bar of 3.5% and 19% for predicting no change", "least_change_taken_as_resolved": "7%"}, "dielectric constant κ": {"bar": "missed, with an error in a change of 37% (45% among films), against a bar of 15% and 90% for predicting no change", "least_change_taken_as_resolved": "57%"}, "Tauc gap": {"bar": "missed, with an error in a change of 23%, against a bar of 9% and 39% for predicting no change", "least_change_taken_as_resolved": "26%"}, "mean bond length": {"bar": "missed, with an error in a change of 2.7% among films, against a bar of 2% and 22% for predicting no change", "least_change_taken_as_resolved": "4%"}, "mean coordination number": {"bar": "missed, with an error in a change of 13% (15% among films), against a bar of 10% and 69% for predicting no change", "least_change_taken_as_resolved": "17%"}}}, "atoms_in_the_cell": {"B": 2, "O": 67, "Si": 32}, "density_g_per_cm3": 2.25, "youngs_modulus_gpa": 57.488, "mean_coordination": 3.941, "mean_bond_length_angstrom": 1.608, "formation_energy_ev_per_atom": -2.923, "static_dielectric_constant": 3.939, "refractive_index": 1.474, "tauc_gap_ev": 8.118, "bulk_modulus_gpa": 46.566, "shear_modulus_gpa": 22.209, "electronic_dielectric_constant": 2.151, "hse06_gap_between_levels_at_gamma_ev": 7.173, "failures": [], "structure_from_the_learned_potential": {"cubic_cell_side_angstrom": 11.382, "positions_angstrom": {"B": [[10.697, 5.551, 8.916], [1.008, 5.757, 4.617]], "O": [[0.446, 8.853, 9.519], [4.936, 8.128, 5.355], [3.234, 9.27, 3.738], [5.061, 0.895, 8.782], [7.35, 8.125, 4.675], [2.281, 6.142, 0.96], [1.651, 4.66, 5.096], [10.029, 4.712, 9.753], [7.191, 10.787, 8.827], [0.333, 6.304, 9.4], [7.605, 3.148, 5.388], [3.668, 5.816, 3.12], [7.159, 1.62, 10.228], [5.355, 4.178, 11.375], [2.488, 2.867, 6.537], [9.411, 9.424, 8.622], [6.964, 8.252, 8.871], [10.257, 5.61, 7.619], [5.853, 10.044, 3.471], [9.615, 5.187, 0.979], [6.476, 5.889, 9.706], [5.457, 1.376, 3.668], [10.408, 10.774, 10.646], [9.977, 8.87, 4.036], [5.995, 5.876, 4.42], [3.048, 1.514, 4.465], [8.782, 6.955, 2.771], [2.957, 10.467, 8.487], [0.231, 6.451, 5.481], [2.076, 3.846, 2.173], [1.079, 6.081, 3.3], [2.348, 1.317, 8.912], [2.487, 5.006, 7.936], [4.756, 6.795, 0.166], [0.903, 9.457, 2.59], [2.554, 7.534, 10.255], [9.142, 6.797, 5.504], [4.782, 10.797, 5.429], [8.166, 9.471, 10.926], [5.312, 2.043, 6.112], [9.851, 9.712, 1.613], [2.914, 11.164, 1.942], [0.297, 3.769, 0.223], [2.005, 1.789, 0.504], [7.04, 2.518, 1.251], [7.26, 0.478, 5.269], [8.278, 4.467, 3.139], [1.741, 0.359, 6.427], [0.104, 2.074, 2.234], [2.071, 7.558, 7.762], [4.468, 1.949, 1.206], [5.51, 4.052, 2.555], [0.182, 11.082, 8.319], [3.765, 0.083, 10.89], [4.545, 6.985, 8.403], [3.669, 5.822, 6.131], [8.518, 0.419, 0.792], [3.072, 8.64, 1.2], [9.458, 2.217, 3.838], [4.262, 3.795, 4.682], [0.475, 1.978, 4.849], [9.935, 4.366, 5.276], [7.111, 5.85, 0.999], [7.348, 1.731, 7.653], [10.731, 11.318, 3.574], [6.589, 6.632, 6.902], [9.278, 2.778, 11.289]], "Si": [[6.243, 7.159, 5.391], [4.633, 9.456, 4.496], [10.786, 10.031, 9.258], [1.33, 7.563, 9.218], [6.673, 0.915, 8.878], [4.884, 4.952, 3.719], [5.967, 0.002, 4.407], [10.741, 9.827, 2.961], [8.02, 1.83, 0.188], [2.655, 4.471, 6.365], [10.149, 4.133, 11.256], [3.303, 0.894, 0.829], [6.936, 1.867, 6.109], [3.639, 0.361, 9.309], [10.897, 1.533, 3.627], [8.405, 5.601, 1.97], [2.501, 9.64, 2.338], [4.492, 2.185, 4.71], [7.924, 9.451, 9.308], [9.228, 10.432, 0.33], [3.255, 6.453, 7.602], [1.883, 1.705, 5.566], [1.716, 0.085, 8.004], [2.268, 5.437, 2.392], [5.553, 3.137, 1.236], [5.934, 5.701, 11.248], [1.117, 2.877, 1.281], [8.812, 3.586, 4.39], [3.209, 7.294, 0.311], [10.245, 5.772, 6.029], [8.852, 7.715, 4.203], [6.166, 6.913, 8.462]]}}, "structure_relaxed_by_dft": {"cubic_cell_side_angstrom": 11.371, "positions_angstrom": {"B": [[10.679, 5.557, 8.907], [0.996, 5.748, 4.605]], "O": [[0.457, 8.859, 9.519], [4.934, 8.127, 5.374], [3.229, 9.248, 3.746], [5.055, 0.901, 8.775], [7.344, 8.14, 4.684], [2.285, 6.124, 0.947], [1.654, 4.658, 5.084], [10.014, 4.723, 9.753], [7.177, 10.772, 8.79], [0.332, 6.31, 9.379], [7.589, 3.157, 5.386], [3.651, 5.819, 3.125], [7.153, 1.59, 10.24], [5.345, 4.159, 11.36], [2.483, 2.863, 6.526], [9.405, 9.409, 8.61], [6.961, 8.234, 8.866], [10.232, 5.614, 7.612], [5.843, 10.035, 3.478], [9.615, 5.185, 0.989], [6.475, 5.866, 9.692], [5.466, 1.389, 3.673], [10.393, 10.777, 10.626], [9.977, 8.857, 4.035], [5.995, 5.887, 4.402], [3.048, 1.526, 4.443], [8.752, 6.957, 2.768], [2.956, 10.448, 8.473], [0.226, 6.444, 5.476], [2.083, 3.831, 2.172], [1.055, 6.061, 3.28], [2.345, 1.315, 8.892], [2.496, 5.0, 7.927], [4.757, 6.778, 0.162], [0.908, 9.438, 2.585], [2.558, 7.526, 10.239], [9.121, 6.781, 5.491], [4.768, 10.797, 5.436], [8.148, 9.482, 10.91], [5.302, 2.044, 6.118], [9.852, 9.684, 1.6], [2.924, 11.139, 1.949], [0.306, 3.764, 0.213], [1.996, 1.767, 0.509], [7.032, 2.516, 1.266], [7.253, 0.48, 5.285], [8.262, 4.465, 3.14], [1.754, 0.352, 6.404], [0.09, 2.089, 2.23], [2.071, 7.559, 7.745], [4.461, 1.938, 1.218], [5.486, 4.053, 2.555], [0.181, 11.073, 8.292], [3.756, 0.077, 10.876], [4.545, 6.978, 8.394], [3.665, 5.83, 6.111], [8.531, 0.425, 0.819], [3.083, 8.619, 1.204], [9.437, 2.211, 3.838], [4.263, 3.806, 4.695], [0.47, 1.97, 4.841], [9.932, 4.36, 5.264], [7.102, 5.829, 0.995], [7.345, 1.748, 7.66], [10.721, 11.306, 3.549], [6.586, 6.608, 6.894], [9.265, 2.782, 11.284]], "Si": [[6.242, 7.16, 5.39], [4.623, 9.449, 4.507], [10.777, 10.028, 9.24], [1.333, 7.565, 9.204], [6.666, 0.915, 8.875], [4.874, 4.961, 3.72], [5.962, 0.006, 4.413], [10.736, 9.808, 2.952], [8.017, 1.827, 0.206], [2.659, 4.468, 6.352], [10.143, 4.132, 11.249], [3.302, 0.88, 0.833], [6.928, 1.876, 6.117], [3.636, 0.358, 9.296], [10.877, 1.532, 3.618], [8.395, 5.597, 1.97], [2.506, 9.617, 2.342], [4.492, 2.195, 4.711], [7.914, 9.444, 9.29], [9.222, 10.424, 0.332], [3.256, 6.452, 7.587], [1.882, 1.702, 5.549], [1.718, 0.079, 7.982], [2.26, 5.426, 2.383], [5.543, 3.128, 1.244], [5.93, 5.68, 11.232], [1.119, 2.87, 1.275], [8.798, 3.584, 4.387], [3.213, 7.279, 0.304], [10.229, 5.767, 6.025], [8.838, 7.716, 4.2], [6.166, 6.896, 8.452]]}}, "run_times": ["melt and quench on the learned potential PET-MAD-S 1.6, 6 runs (101 atoms): 6,610 to 9,599 s each on 4 vCPUs (AMD EPYC).", "r²SCAN+rVV10 relaxation in VASP, 6 runs (101 atoms): 222 to 418 s each on 16 vCPUs (AMD EPYC, Intel Xeon).", "r²SCAN response to a field in VASP, 4 runs (101 atoms): 760 to 2,223 s each on 16 vCPUs (AMD EPYC, Intel Xeon).", "r²SCAN response to a field in VASP (again, by damped steps, as the Born charges had missed their sum rule), 2 runs (101 atoms): 896 to 1,574 s each on 16 vCPUs (AMD EPYC, Intel Xeon).", "r²SCAN+rVV10 force constants in VASP, 4 runs (101 atoms): 462 to 653 s each on 16 vCPUs (Intel Xeon).", "r²SCAN+rVV10 elastic constants in VASP, 5 runs (101 atoms): 602 to 903 s each on 16 vCPUs (AMD EPYC, Intel Xeon).", "HSE06 levels in VASP, 4 runs (101 atoms): 121 to 210 s each on 16 vCPUs (AMD EPYC, Intel Xeon).", "r²SCAN optical spectrum in VASP, 4 runs (101 atoms): 443 to 631 s each on 16 vCPUs (AMD EPYC, Intel Xeon).", "r²SCAN+rVV10 elastic constants in VASP, with no result: 966 s on 16 vCPUs (AMD EPYC)."]}